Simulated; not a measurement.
{"formula": "TiO2", "space_group": "P4_2/mnm", "property": "the elastic constants, and the bulk, shear and Young's moduli, in a hybrid", "method": {"name": "small strains in a hybrid, starting from the crystal as relaxed in r²SCANh", "program": "dft", "run_in": "r²SCANh", "as_run": ["The DFT code strained the relaxed crystal in r²SCANh. Its stresses are corrected for a coarse k-mesh by runs of r²SCAN."], "in_general": "The crystal is strained slightly along each independent direction, in the hybrid that relaxed it and its own magnetic order. Each cell's atoms are relaxed on a coarse k-mesh, and r²SCAN's change of stress on a fine one corrects for that, except in a magnetic or correlated insulator, or where a strain nearly closes r²SCAN's gap. The moduli are Hill's means at 0 K. The DFT code relaxes the crystal and each strained cell's atoms, and gives the stresses. Our own scripts combine them and fit the constants."}, "notes": ["The DFT code strained the relaxed crystal in r²SCANh. Its stresses are corrected for a coarse k-mesh by runs of r²SCAN."], "structure": {"cell": {"a": 4.58, "c": 2.948}, "sites": [["Ti", "2a", 0, 0, 0], ["O", "4f", 0.3048, 0.3048, 0]], "relaxed_in": "r²SCANh", "starting_structure": "a measured one from the Crystallography Open Database"}, "values": {"bulk_modulus_in_GPa": 244, "shear_modulus_in_GPa": 125, "Young's_modulus_in_GPa": 321}, "notes_on_the_results": {"notes": ["Elastic constants in GPa (atoms relaxed under strains of about 1%, x along a and y in the plane of a and b): C₁₁ = 304, C₁₂ = 205, C₁₃ = 172, C₃₃ = 539, C₄₄ = 133, C₆₆ = 246.", "A polycrystal, by Hill's mean: bulk modulus 244 GPa, shear modulus 125 GPa, Young's modulus 321 GPa, Poisson's ratio 0.28.", "Held at the hybrid's lattice and not its own, and with its atoms relaxed, r²SCAN gives a bulk modulus of 245 GPa and a shear modulus of 120 GPa."]}, "run_times": {"this_calculation": ["r²SCAN relaxation in a fixed cell for the elastic constants, 5 runs (6 atoms, 300 k-points): from 13 s (3 steps) to 33 s (4 steps) on 4 vCPUs, summing to 1.8 min.", "r²SCANh relaxation in a fixed cell for the elastic constants, 4 runs (6 atoms, 108 k-points): from 53 s (2 steps) to 88 s (3 steps) on 16 vCPUs (AMD EPYC), summing to 4.6 min.", "r²SCAN single point for the elastic constants, 8 runs (6 atoms): from 3 s (108 k-points) to 8 s (300 k-points) on 4 vCPUs, summing to 34 s.", "Together these used 83 vCPU-minutes."]}}